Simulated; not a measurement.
{"material": "amorphous P₂O₅ on Ge", "family": "amorphous insulators on silicon, germanium and other cubic channels", "design": {"channel": "Ge", "host": "P", "guest": null, "share": 0.1, "nitrogen": 0}, "what": "band alignment of amorphous P₂O₅ and Ge(001), as the mean of 10 stacks", "method": "A stack is periodic, with two abrupt interfaces on Ge(001), and has no native oxide, interlayer, hydrogen or fixed charge. The insulator has just enough extra anions to take the electrons of the faces' cut bonds. The insulator was melted and quenched between the faces by the learned potential PET-MAD, with every mass set to 25 u, under restraints that keep the channel whole, its back bonds free of anions, the anions apart and the film unpolarised. Then r²SCAN relaxed it for up to about eight steps at one k-point, with the channel's inner planes held, and lined up the two sides by the potentials at their atoms. The insulator's edges are medians over 6 cells of the glass alone, which PET-MAD quenched and r²SCAN relaxed. They are from PBE0 with 1/ε∞ of exact exchange, in one snapshot of PET-MAD's zero-point and 300 K vibrations. The channel's edges are HSE06's at r²SCAN's lattice, with the valence edge raised as spin–orbit coupling raises r²SCAN's. The code is our DFT code, but for the channel's lattice and spin–orbit shift and the glass's ε∞, which are VASP's. The optical permittivity is from r²SCAN in VASP.", "check_against_measurements": {"summary": "This method failed its check, against internal photoemission from one group on 12 channels and photoemission from seven groups on silicon. Between channels, a change in the insulator's conduction edge over the channel's valence edge was 0.68 eV off (root mean square), where 0.5 was allowed and predicting no change gives 0.70. A change of insulator was 0.69 eV off for electrons, against 0.64, and 0.87 for holes, against 0.92. Without silica, both were about twice as far off as predicting no change. Against internal photoemission, the conduction edges of insulators other than silica lay 0.5 eV too low on silicon, on average, and 0.5 eV too high on germanium. Barriers for holes were 0.7 eV too high on average, and Al₂O₃'s and HfO₂'s on silicon 0.9 to 2.3 eV too high. Nine of the alloy channels weren't compared, SiGe among them. The channel's gap, which the barrier for electrons subtracts, is unchecked, as are the density, the permittivity and the bonds.", "properties": {}}, "caveats": ["The potential feels no long-range field, and it sets where the ions near the interface end up, and so the interface's dipole. Melting eight pairs again in r²SCAN moved their mean barriers by up to 0.7 eV, and the standard errors leave that out.", "A stack has a gap if r²SCAN gives it over 0.3 eV at its one k-point. The others are averaged in, and the mean is unsound if they are the majority.", "By our own rule, a cell is partly crystallised if its cations' strongest Bragg peak is over half a perfect crystal's. Glassy ones have 0.15 to 0.4 of it, and some lie between.", "The hybrid's gaps of these glasses can miss those of real films by about 2 eV either way. Silica's is 9.9 eV against a measured 8.9 (Afanas'ev and Stesmans, 2000)."], "percent_of_stacks_with_a_gap": 20.0, "channel_gap_ev": 0.618, "values": {"electron_barrier_ev": null, "hole_barrier_ev": null, "insulator_gap_ev": 8.908, "density_g_cm3": 1.923, "optical_permittivity": 1.993}, "standard_errors_of_sampling": {"electron_barrier_ev": 0.195, "hole_barrier_ev": 0.22, "insulator_gap_ev": 0.166, "density_g_cm3": 0.064, "optical_permittivity": 0.037}, "standard_deviation_between_stacks_ev": 0.578, "with_the_glass_edges_from": {"r2scan": {"electron_barrier_ev": null, "hole_barrier_ev": null}, "hse06": {"electron_barrier_ev": null, "hole_barrier_ev": null}, "dielectric_dependent_pbe0_at_rest": {"electron_barrier_ev": null, "hole_barrier_ev": null}}, "partly_crystallised_but_counted_with_the_rest": {"stacks": "0 of 10", "cells_of_the_glass": "0 of 6"}, "definitions": "The barrier for holes is the channel's valence edge less the insulator's, and that for electrons is the insulator's conduction edge less the channel's. By our own rule, the glass's valence edge passes over one filled level for every 20 anions, which in oxides usually puts it 0.2 to 0.7 eV under the highest, and with nitrogen can put it further. Its conduction edge passes over up to as many empty levels that are spread over fewer than ten atoms.", "notes_on_the_results": {"why_null": "Most of this design's stacks have no gap, so charge can cross their interfaces and pin the line-up. The mean barriers are left null, as are those of each stack with no gap."}, "run_times": ["r²SCAN and HSE06 on the channel's crystal in our DFT code (8 atoms): 44 s on 16 vCPUs (Intel Xeon).", "melt, quench and vibrations of the glass with PET-MAD, 6 runs (112 atoms): 2,227 to 4,585 s each on 4 vCPUs (AMD EPYC).", "r²SCAN relaxation of the glass in our DFT code, 6 runs (112 atoms): 419 to 1,302 s each on 16 vCPUs (AMD EPYC, Intel Xeon).", "levels of the glass in our DFT code, once with HSE06 and twice with dielectric-dependent PBE0, 6 runs (112 atoms): 231 to 445 s each on 16 vCPUs (AMD EPYC, Intel Xeon).", "melt and quench of the insulator on the channel with PET-MAD, 10 runs (237 atoms): 768 to 1,242 s each on 16 vCPUs (AMD EPYC, Intel Xeon).", "r²SCAN relaxation of the stack in our DFT code, 10 runs (237 atoms): 431 to 794 s each on 16 vCPUs (AMD EPYC, Intel Xeon)."]}